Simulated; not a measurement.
{"formula": "ScCrRh4Al2", "space_group": "P4/mmm", "property": "orbital make-up of the electronic states", "method": {"name": "r²SCAN, with Löwdin's projections of the states", "program": "our DFT code", "known_error": "In our tests on 61 crystals, our DFT code and VASP agreed within 0.05 eV on a centre and 1 point on a share nine times in ten, but another choice of orbitals often changes a share by 10 to 60% of itself, and typically moves a centre by 0.1 eV, or by 0.3 for an early metal's d and 0.7 for a metal's p."}, "notes": ["Our DFT code projects the states on free atoms' orbitals, made orthogonal by Löwdin's method, and our own script averages over energy, so counts and shares are approximate.", "A shell's centre is the mean energy of the middle 80% of its filled states, over all its element's atoms, and its marks are the means around their 10% and 90% points. Its count includes its share of the bonds, so a formally empty shell has one too.", "Energies are from the Fermi level, and states are counted down to −12 eV, or −17 for Sc 3d, Cr 3d and Al 3p. A shell may have gaps between its marks, so its centre is a mean and needn't be a level. Weight in a distant band can pull a mark far out, and the centre too.", "Densities of states are of both spins, and are converged to about 5%, except beside narrow peaks and in dips. Those at the Fermi level are averaged over about 0.1 eV, so beside a steep edge they take in its tail.", "The rest of the states lies in shells that aren't named, such as most elements' outer s, or in no orbital, as between the atoms. Most metals' empty p shells aren't projected on, so their neighbours' counts and shares take in part of that weight.", "The d shell of Sc is wide enough to take in part of the neighbours' states, so its weight in the filled states and at the Fermi level can be too high.", "The remaining notes are on the crystal's structure and ground state.", "r²SCAN can give a metal moments that are too large, or that the real one lacks, and can choose the wrong order."], "values": {"filled_shells": {"Sc 3d": {"electrons_per_atom": 1.8, "centre_eV": -3.05, "lower_mark_eV": -5.7, "upper_mark_eV": -0.9}, "Cr 3d": {"electrons_per_atom": 4.8, "centre_eV": -2.1, "lower_mark_eV": -4.7, "upper_mark_eV": -0.5}, "Rh 4d": {"electrons_per_atom": 8.4, "centre_eV": -3.04, "lower_mark_eV": -4.8, "upper_mark_eV": -1.5}, "Al 3p": {"electrons_per_atom": 2.2, "centre_eV": -3.71, "lower_mark_eV": -5.7, "upper_mark_eV": -1.0}}, "states_at_the_fermi_level_per_eV_per_atom": 0.48, "mean_states_per_eV_per_atom_in_ranges_from_the_fermi_level": {"−1.5 to 0 eV": 0.61, "−0.3 to 0 eV": 0.42, "0 to 0.3 eV": 0.4, "0 to 1.5 eV": 0.5}, "shares_at_the_fermi_level_percent": {"Rh 4d": 55, "Cr 3d": 36, "Al 3p": 5, "Sc 3d": 2, "the rest": 2}, "states_at_the_fermi_level_per_eV_per_atom_of_its_element": {"Sc 3d": 0.078, "Cr 3d": 1.39, "Rh 4d": 0.53, "Al 3p": 0.097}}, "structure": {"cell": {"a": 4.315, "c": 6.08}, "sites": [["Sc", "1a", 0, 0, 0], ["Cr", "1d", 0.5, 0.5, 0.5], ["Rh", "4i", 0, 0.5, 0.2588], ["Al", "1b", 0, 0, 0.5], ["Al", "1c", 0.5, 0.5, 0]], "relaxed_in": "r²SCAN", "starting_structure": "a calculated one from the Open Quantum Materials Database"}, "ground_state": {"method": "r²SCAN", "program": "our DFT code", "energy_above_hull_meV_per_atom": 0, "magnetic_order": "antiferromagnetic"}, "notes_on_the_results": {"notes": ["Within 1.5 eV of the Fermi level the density of states, per eV and atom and averaged over about 0.1 eV, is highest (1.01) at the lower end of that range. Within 1.5 eV of the Fermi level it is lowest (0.079) at −0.35 eV."]}, "run_times": {"this_property": ["Our DFT code, r²SCAN single point with density of states (16 atoms, 200 k-points, 1,500-point k-mesh for the density of states, spin-polarised): 47 s on 16 vCPUs (AMD EPYC)."]}}